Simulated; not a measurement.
{"material": "LiIrGa2", "structure_type": "space group Fm-3m", "space_group": "Fm-3m (225)", "method": "Plane-wave PAW DFT, on a perfect, fully ordered crystal. r²SCAN, PBEsol and RPBE each relaxed it at 0 K within its space group, and searched its primitive cell for a lower electronic or magnetic state. Each keeps its own lattice. The main method is r²SCAN, whose lattice and moments any further method takes, with no such search. Spin–orbit coupling is left out unless it's named. Each film or square line is a flawless single crystal at 295 K, with the bulk's bands, and with walls that are assumed to scatter every electron diffusely. Grain boundaries, liners, surface states and confinement are left out, so the narrowest widths only show that model's limit. It's solved in the relaxation-time approximation, in which each state takes the transport time of the nearest patch of the Fermi surface in the bulk's full Boltzmann solution for scattering by phonons. A mean is over 192 evenly spread orientations, as for long grains in series.", "lab_check": "This model passed its lab check on elemental metals' films. With diffuse faces the main method differed from 16 measured rises in resistivity of thin single-crystal films, of 6 elemental metals and nearly all from one laboratory, by 39% on average (12 too low), where our limit for passing is 50%, and gave about half of the one magnet's. It differed from 12 less certain values by a factor of 1.5 on average. An earlier study of this model missed a stricter limit on more films. Lines are unchecked. No compound has a firm check.", "conventional_cell_by_method": {"r²SCAN": {"a_A": 6.028}, "PBEsol": {"a_A": 6.0137}, "RPBE": {"a_A": 6.1426}}, "primitive_cell_in_r²SCAN": {"vectors_A": [[0.0, 3.014, 3.014], [3.014, 0.0, 3.014], [3.014, 3.014, 0.0]], "fractional_sites": [["Li", 0.0, 0.0, 0.0], ["Ir", 0.5, 0.5, 0.5], ["Ga", 0.25, 0.25, 0.25], ["Ga", 0.75, 0.75, 0.75]]}, "largest_difference_from_a_fuller_solution_on_the_Cartesian_axes_at_5_to_20_nm_percent": {"r²SCAN": 0.3, "PBEsol": 0.3, "RPBE": 0.2, "r²SCAN with spin–orbit coupling": 0.1}, "widths_nm": [2, 3, 4, 5, 7, 10, 15, 20, 30, 50], "mean_resistivity_uohm_cm": {"r²SCAN": {"bulk": 17.5, "film": [37.2, 31.0, 27.8, 25.8, 23.4, 21.5, 20.1, 19.4, 18.8, 18.2], "line": [58.3, 44.8, 37.9, 33.8, 29.0, 25.4, 22.7, 21.3, 20.0, 19.0]}, "PBEsol": {"bulk": 16.7, "film": [35.7, 29.7, 26.6, 24.6, 22.3, 20.5, 19.2, 18.5, 17.9, 17.4], "line": [56.1, 43.0, 36.4, 32.4, 27.8, 24.3, 21.6, 20.3, 19.0, 18.1]}, "RPBE": {"bulk": 20.0, "film": [39.8, 33.5, 30.2, 28.1, 25.7, 23.9, 22.5, 21.9, 21.2, 20.7], "line": [60.6, 47.1, 40.2, 36.0, 31.3, 27.7, 25.0, 23.7, 22.4, 21.4]}, "r²SCAN with spin–orbit coupling": {"bulk": 19.5, "film": [40.2, 33.7, 30.3, 28.1, 25.6, 23.7, 22.2, 21.5, 20.8, 20.2], "line": [62.5, 48.2, 41.0, 36.6, 31.5, 27.7, 24.8, 23.4, 22.0, 21.0]}}, "least_and_most_of_the_orientations_tried_in_r²SCAN_uohm_cm": {"film": {"5 nm": [24.0, 27.1], "10 nm": [20.7, 22.2], "20 nm": [19.0, 19.7]}, "line": {"5 nm": [31.5, 35.9], "10 nm": [24.5, 26.5], "20 nm": [20.9, 21.8]}}, "by_top_face_in_r²SCAN_uohm_cm": {"(001), with the current along [110]": {"film": {"5 nm": 27.0, "10 nm": 22.2, "20 nm": 19.7}, "line": {"5 nm": 33.7, "10 nm": 25.3, "20 nm": 21.2}}, "(001), with the current at right angles to [110]": {"film": {"5 nm": 27.0, "10 nm": 22.2, "20 nm": 19.7}, "line": {"5 nm": 33.6, "10 nm": 25.3, "20 nm": 21.2}}, "(110), with the current along [1-10]": {"film": {"5 nm": 24.0, "10 nm": 20.7, "20 nm": 19.0}, "line": {"5 nm": 33.7, "10 nm": 25.3, "20 nm": 21.2}}, "(110), with the current at right angles to [1-10]": {"film": {"5 nm": 26.2, "10 nm": 21.9, "20 nm": 19.6}, "line": {"5 nm": 35.9, "10 nm": 26.5, "20 nm": 21.8}}, "(111), with the current along [10-1]": {"film": {"5 nm": 25.5, "10 nm": 21.4, "20 nm": 19.3}, "line": {"5 nm": 33.9, "10 nm": 25.5, "20 nm": 21.3}}, "(111), with the current at right angles to [10-1]": {"film": {"5 nm": 25.5, "10 nm": 21.4, "20 nm": 19.3}, "line": {"5 nm": 33.5, "10 nm": 25.2, "20 nm": 21.2}}}, "mean_resistivity_of_a_10_nm_line": {"range_across_methods_as_percent_of_their_mean": 13.0, "over_copper's_in_the_same_functional": {"r²SCAN": 3.13, "PBEsol": 3.03, "RPBE": 3.2, "r²SCAN with spin–orbit coupling": 3.42}}, "mean_resistivity_of_a_5_nm_line": {"range_across_methods_as_percent_of_their_mean": 12.0, "over_copper's_in_the_same_functional": {"r²SCAN": 2.33, "PBEsol": 2.26, "RPBE": 2.34, "r²SCAN with spin–orbit coupling": 2.52}}, "run_times": ["r²SCAN relaxation of the crystal, with a search for lower electronic states, in the DFT code (4 atoms): 26 s on 32 vCPUs (Intel Xeon).", "PBEsol relaxation of the crystal, with a search for lower electronic states, in the DFT code (4 atoms): 19 s on 32 vCPUs (AMD EPYC).", "RPBE relaxation of the crystal, with a search for lower electronic states, in the DFT code (4 atoms): 54 s on 32 vCPUs (AMD EPYC).", "r²SCAN phonons and phonon-limited resistivity, in the DFT code (4 atoms): 42 s on one H100.", "PBEsol phonons and phonon-limited resistivity, in the DFT code (4 atoms): 59 s on one H100.", "RPBE phonons and phonon-limited resistivity, in the DFT code (4 atoms): 42 s on one H100.", "r²SCAN with spin–orbit coupling phonons and phonon-limited resistivity, in the DFT code (4 atoms): 115 s on one H100."]}